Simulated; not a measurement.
{"material": "amorphous SiO₂/largely crystalline HfO₂ with an oxide layer of 75% Ce and 25% Ta", "family": "dipole layers between amorphous silica and largely crystalline hafnia", "design": {"dopant": "Ce", "codopant": "Ta", "share": 25}, "added_cations_1e14_per_cm2": {"Ce": 5.44, "Ta": 1.81}, "method": "Learned potentials made this structure. NEP89 quenched the two films, and PET-MAD relaxed them, and then, with every mass set to 25 u, melted the middle of the stack at 5000 K, held it at 3200 K for 4.5 ps, cooled it to 1400 K in 9 ps and then to 100 K, and relaxed it. r²SCAN at 500 eV (PAW, Γ point, dipole correction) then relaxed it for up to 12 steps, towards 0.12 eV/Å. Atoms tagged 0 stayed where the potentials put them, and those tagged 2 moved as one body. The undoped stacks' and crystalline oxides' values were calculated beforehand in the DFT code, with the same PAW files. A threshold shift is the vacuum step of a blank, which is the same stack with a layer of HfO₂, less this stack's.", "check_against_measurements": "This method missed its check: for six elements, differences between mean shifts were 0.32 V off, where 0.25 was allowed and predicting no change gives 0.44. That supports a large change's direction, and not its size. The other quantities are unchecked. No measured shift was compared for Ce.", "limits": "There is no silicon channel, gate metal or fixed charge, and the layer was put at the interface by hand. The potentials have no explicit long-range electrostatics. PET-MAD's energies favour large dipoles more than r²SCAN's do, so it probably exaggerates differences between layers. The slab's free faces can set its gap. The melt's height is fixed by an assumed volume for each oxide, which the added thickness mostly repeats.", "note": "This is one small glass. Its step scatters from glass to glass by 0.6 to 1.2 V, depending on the layer, so only the mean of many is a prediction. A state's shares are as the DFT code divides it among the atoms, and another division would give other shares.", "zero_of_the_shifts": "The blank only adds HfO₂ to HfO₂, which should shift nothing, yet its vacuum step lies 0.26 ± 0.05 V from that of the stack with no layer, for an unknown cause. So the zero of these shifts is unsure by about that much, and those from the blank were mostly more negative than the measured ones.", "threshold_shift_of_all_cells_V": {"mean": -0.373, "standard_error": 0.055, "cells": 120, "mean_from_the_stack_with_no_layer": -0.098}, "r2SCAN": {"vacuum_step_hafnia_less_silica_eV": -1.01, "slab_gap_eV": 1.346, "highest_filled_state_shares": {"Si": 0.0, "O": 0.93, "Hf": 0.04, "Ce": 0.03, "Ta": 0.0}, "lowest_empty_state_shares": {"Si": 0.0, "O": 0.04, "Hf": 0.0, "Ce": 0.96, "Ta": 0.0}, "threshold_shift_V": -0.591, "largest_force_left_eV_per_angstrom": 0.462, "dopants": {"Ce": {"effective_coordination_number": 4.8, "oxygen_bond_angstrom": 2.229, "share_of_its_oxygens_on_Si": 0.45, "share_of_its_oxygens_on_Hf": 0.48}, "Ta": {"effective_coordination_number": 5.04, "oxygen_bond_angstrom": 1.933, "share_of_its_oxygens_on_Si": 0.1, "share_of_its_oxygens_on_Hf": 0.6}}, "Si_O_Si_bridges": 41, "oxygens_on_one_Si": 14, "O_O_bonds": 0}, "structure_from_the_learned_potentials": {"cell_angstrom": [10.5, 10.5, 30.0], "elements": "Si Si Si Si O Si O O O O O O O O Si O Si O O O O Si Si O Si O Si Si O Si O Si O O Si O O Si Si O Si O O O Si O Si O O O O O O O O Si O O O Si O O O O O O Si O O O Si O O O O Hf Hf Hf O O Hf O Hf O Hf O O Hf O O Hf Hf O O Hf Hf O O Hf Hf O O O O Hf O O Hf O Hf O O Hf O O O O O O O Hf O O O O Hf Hf O O O O O Hf Hf O O O O O O O O Hf Hf Ce O Ce O O O O Ce O O O O O Ce Ta Ce O O O O O Ce O Ta O", "tags": "1011010101001010100110011001000000101001000111001101111100101101010111101222222221111221111221211111112211122121212122121112112122111222121222221111111111111111111111111", "positions_angstrom": [[3.973, 0.218, 11.777], [0.029, 0.477, 6.461], [4.249, 3.056, 12.327], [1.396, 0.985, 10.146], [0.359, 4.674, 5.822], [7.727, 1.661, 10.341], [9.82, 3.483, 7.844], [2.463, 3.848, 15.837], [0.684, 6.24, 8.032], [7.464, 2.946, 17.169], [0.181, 1.954, 5.81], [3.672, 9.9, 8.113], [5.893, 5.354, 14.643], [10.15, 7.222, 5.833], [5.165, 3.528, 9.624], [7.643, 7.976, 5.911], [10.378, 6.036, 9.421], [6.54, 6.491, 7.709], [8.519, 3.264, 5.541], [4.874, 10.334, 10.453], [10.37, 7.302, 10.447], [5.299, 6.483, 8.721], [2.772, 0.63, 7.512], [3.2, 3.922, 13.133], [7.333, 3.126, 12.863], [7.267, 3.893, 7.763], [9.726, 9.904, 8.982], [3.084, 8.13, 12.004], [4.418, 3.445, 8.212], [9.18, 8.419, 6.338], [9.658, 9.838, 5.662], [4.358, 3.107, 6.642], [4.987, 6.878, 5.63], [2.139, 1.494, 8.74], [0.143, 7.44, 12.079], [1.559, 10.446, 6.67], [3.873, 9.389, 12.687], [0.732, 6.16, 6.402], [6.57, 6.749, 6.121], [5.318, 7.988, 9.308], [3.713, 6.039, 6.293], [9.44, 8.628, 7.956], [3.912, 6.239, 7.897], [4.018, 3.251, 10.727], [4.22, 9.18, 9.496], [0.549, 8.731, 16.892], [8.556, 4.02, 8.718], [9.779, 0.637, 7.906], [7.749, 9.986, 14.086], [0.536, 4.812, 10.235], [2.232, 6.563, 5.9], [0.496, 2.059, 10.916], [5.55, 5.2, 9.79], [9.489, 8.433, 12.615], [7.671, 1.778, 11.978], [8.163, 8.525, 13.553], [7.074, 5.351, 5.47], [8.817, 5.601, 9.041], [8.608, 3.019, 9.978], [9.993, 3.36, 6.233], [0.321, 5.978, 12.798], [4.468, 1.475, 12.643], [3.708, 4.437, 5.945], [0.56, 10.057, 9.854], [3.584, 1.677, 6.553], [2.516, 0.565, 11.209], [7.146, 3.866, 6.139], [1.537, 8.184, 12.414], [3.094, 8.392, 10.372], [8.386, 0.219, 9.863], [1.612, 7.471, 16.779], [5.812, 2.971, 5.908], [0.959, 2.74, 20.246], [0.712, 6.693, 24.477], [7.716, 6.692, 24.47], [4.215, 0.074, 22.999], [5.965, 2.738, 24.1], [7.715, 0.076, 23.001], [5.965, 4.209, 22.707], [9.467, 6.737, 22.514], [9.464, 2.738, 24.106], [6.257, 3.226, 19.568], [3.689, 2.15, 16.559], [9.437, 5.687, 18.759], [0.62, 9.413, 18.882], [5.966, 6.736, 22.514], [9.466, 4.209, 22.716], [4.348, 4.185, 19.268], [7.852, 9.618, 16.994], [4.193, 5.569, 20.886], [7.694, 9.626, 19.1], [7.716, 5.324, 22.997], [7.711, 3.886, 24.527], [0.598, 5.562, 20.85], [0.715, 5.326, 23.002], [7.647, 4.464, 18.744], [4.11, 2.807, 20.787], [4.224, 0.248, 20.808], [0.499, 4.312, 19.093], [2.571, 1.478, 20.303], [5.39, 2.271, 15.453], [5.882, 5.62, 18.962], [2.462, 1.489, 22.517], [2.464, 9.462, 22.716], [9.666, 1.567, 20.43], [0.762, 8.046, 20.363], [0.757, 0.289, 20.89], [0.713, 0.076, 23.003], [5.967, 1.486, 22.517], [5.941, 7.023, 20.361], [2.461, 6.74, 22.519], [9.093, 3.285, 19.621], [4.215, 5.324, 22.998], [0.571, 6.208, 16.531], [4.217, 6.691, 24.472], [6.107, 0.408, 18.847], [9.464, 9.46, 22.711], [4.216, 3.883, 24.525], [3.3, 2.44, 18.513], [5.966, 9.458, 22.71], [5.812, 1.548, 20.465], [9.56, 0.268, 18.901], [7.745, 5.609, 20.786], [0.714, 1.443, 24.477], [7.55, 5.422, 16.851], [9.371, 6.95, 20.429], [2.465, 2.738, 24.103], [7.755, 0.598, 20.821], [7.713, 9.134, 24.527], [0.712, 9.136, 24.528], [4.09, 8.009, 20.263], [5.793, 3.642, 12.504], [2.456, 6.775, 20.288], [2.464, 7.988, 24.104], [4.216, 9.133, 24.526], [0.715, 3.886, 24.53], [2.667, 7.221, 15.586], [7.715, 1.443, 24.476], [4.314, 0.195, 16.83], [4.214, 1.441, 24.472], [2.465, 4.21, 22.714], [9.464, 1.489, 22.52], [5.965, 7.986, 24.1], [9.464, 7.987, 24.1], [5.897, 6.087, 12.742], [3.811, 6.767, 12.486], [4.29, 9.459, 18.435], [7.529, 2.944, 14.444], [4.853, 4.031, 17.151], [8.458, 7.512, 14.803], [8.197, 4.402, 12.364], [8.977, 7.176, 16.762], [6.154, 8.282, 18.682], [7.687, 8.22, 20.689], [2.428, 5.11, 19.034], [2.345, 7.718, 18.259], [0.418, 3.558, 14.142], [2.084, 5.332, 14.543], [6.342, 3.929, 15.955], [7.505, 0.78, 15.794], [9.587, 1.341, 15.642], [6.274, 2.304, 9.787], [2.298, 0.002, 18.852], [0.27, 3.344, 17.359], [9.265, 8.215, 18.76], [10.363, 3.837, 11.96], [6.955, 7.844, 12.674], [0.534, 2.485, 15.735], [1.968, 1.332, 15.825]]}, "structure_after_r2SCAN": {"cell_angstrom": [10.5, 10.5, 30.0], "elements": "Si Si Si Si O Si O O O O O O O O Si O Si O O O O Si Si O Si O Si Si O Si O Si O O Si O O Si Si O Si O O O Si O Si O O O O O O O O Si O O O Si O O O O O O Si O O O Si O O O O Hf Hf Hf O O Hf O Hf O Hf O O Hf O O Hf Hf O O Hf Hf O O Hf Hf O O O O Hf O O Hf O Hf O O Hf O O O O O O O Hf O O O O Hf Hf O O O O O Hf Hf O O O O O O O O Hf Hf Ce O Ce O O O O Ce O O O O O Ce Ta Ce O O O O O Ce O Ta O", "tags": "1011010101001010100110011001000000101001000111001101111100101101010111101222222221111221111221211111112211122121212122121112112122111222121222221111111111111111111111111", "positions_angstrom": [[3.946, 0.175, 11.78], [0.029, 0.477, 6.461], [4.255, 3.0, 12.261], [1.393, 0.932, 10.116], [0.359, 4.674, 5.822], [7.708, 1.632, 10.297], [9.82, 3.483, 7.844], [2.316, 3.3, 15.75], [0.684, 6.24, 8.032], [7.304, 2.449, 17.091], [0.181, 1.954, 5.81], [3.672, 9.9, 8.113], [5.523, 4.948, 14.747], [10.15, 7.222, 5.833], [5.173, 3.528, 9.604], [7.643, 7.976, 5.911], [10.392, 5.988, 9.42], [6.54, 6.491, 7.709], [8.519, 3.264, 5.541], [4.856, 10.308, 10.467], [10.389, 7.187, 10.526], [5.299, 6.483, 8.721], [2.772, 0.63, 7.512], [3.168, 3.802, 13.078], [7.272, 3.025, 12.836], [7.267, 3.893, 7.763], [9.726, 9.904, 8.982], [3.14, 8.046, 12.011], [4.418, 3.445, 8.212], [9.18, 8.419, 6.338], [9.658, 9.838, 5.662], [4.358, 3.107, 6.642], [4.987, 6.878, 5.63], [2.139, 1.494, 8.74], [0.205, 7.226, 12.148], [1.559, 10.446, 6.67], [3.824, 9.362, 12.707], [0.732, 6.16, 6.402], [6.57, 6.749, 6.121], [5.32, 7.994, 9.282], [3.713, 6.039, 6.293], [9.44, 8.628, 7.956], [3.912, 6.239, 7.897], [4.008, 3.207, 10.679], [4.215, 9.161, 9.491], [0.277, 8.306, 16.792], [8.556, 4.02, 8.718], [9.779, 0.637, 7.906], [7.657, 9.641, 14.042], [0.51, 4.714, 10.187], [2.232, 6.563, 5.9], [0.411, 1.948, 10.849], [5.556, 5.177, 9.755], [9.523, 8.083, 12.845], [7.658, 1.713, 11.933], [8.029, 8.202, 13.451], [7.074, 5.351, 5.47], [8.817, 5.601, 9.041], [8.586, 3.01, 9.977], [9.993, 3.36, 6.233], [0.403, 5.742, 12.809], [4.471, 1.433, 12.628], [3.708, 4.437, 5.945], [0.585, 9.994, 9.818], [3.584, 1.677, 6.553], [2.494, 0.561, 11.216], [7.146, 3.866, 6.139], [1.593, 7.989, 12.447], [3.1, 8.364, 10.383], [8.386, 0.19, 9.841], [1.321, 7.052, 16.697], [5.812, 2.971, 5.908], [0.735, 2.078, 20.096], [0.487, 6.044, 24.353], [7.49, 6.044, 24.346], [3.99, -0.575, 22.875], [5.739, 2.09, 23.976], [7.49, -0.573, 22.877], [5.739, 3.56, 22.583], [9.242, 6.089, 22.39], [9.239, 2.089, 23.982], [6.05, 2.614, 19.468], [3.54, 1.54, 16.431], [9.247, 5.081, 18.636], [0.394, 8.82, 18.873], [5.741, 6.088, 22.39], [9.24, 3.561, 22.592], [4.131, 3.562, 19.164], [7.671, 8.964, 16.874], [3.973, 4.946, 20.764], [7.472, 9.001, 19.019], [7.49, 4.675, 22.872], [7.486, 3.237, 24.403], [0.378, 4.916, 20.73], [0.49, 4.677, 22.878], [7.446, 3.89, 18.689], [3.885, 2.18, 20.67], [4.014, -0.389, 20.656], [0.284, 3.684, 18.998], [2.356, 0.849, 20.185], [5.338, 1.673, 15.44], [5.657, 5.011, 18.845], [2.236, 0.841, 22.393], [2.238, 8.813, 22.592], [9.43, 0.949, 20.316], [0.507, 7.421, 20.347], [0.514, -0.365, 20.74], [0.488, -0.573, 22.878], [5.741, 0.838, 22.392], [5.7, 6.403, 20.248], [2.236, 6.092, 22.394], [8.888, 2.674, 19.516], [3.99, 4.676, 22.874], [0.302, 5.811, 16.312], [3.991, 6.042, 24.348], [5.912, -0.194, 18.691], [9.238, 8.812, 22.586], [3.99, 3.235, 24.401], [3.123, 1.782, 18.383], [5.74, 8.81, 22.586], [5.597, 0.925, 20.341], [9.305, -0.324, 18.778], [7.524, 4.97, 20.657], [0.489, 0.795, 24.353], [7.339, 4.916, 16.766], [9.16, 6.322, 20.321], [2.239, 2.089, 23.978], [7.522, -0.044, 20.703], [7.488, 8.486, 24.403], [0.486, 8.487, 24.404], [3.851, 7.368, 20.105], [5.781, 3.618, 12.433], [2.213, 6.145, 20.188], [2.238, 7.34, 23.98], [3.99, 8.484, 24.402], [0.49, 3.238, 24.406], [2.496, 6.847, 15.618], [7.49, 0.795, 24.352], [4.097, -0.413, 16.693], [3.989, 0.793, 24.347], [2.24, 3.562, 22.589], [9.239, 0.84, 22.396], [5.74, 7.338, 23.976], [9.238, 7.339, 23.976], [5.983, 6.021, 13.041], [3.99, 6.746, 12.464], [4.069, 8.873, 18.333], [7.316, 2.723, 14.398], [4.631, 3.42, 17.059], [7.807, 7.014, 14.583], [8.188, 4.295, 12.476], [8.697, 6.706, 16.63], [5.949, 7.669, 18.585], [7.477, 7.593, 20.592], [2.208, 4.5, 18.916], [1.951, 7.166, 18.226], [0.331, 3.195, 14.023], [2.011, 4.946, 14.581], [6.141, 3.462, 15.899], [7.389, 0.349, 15.818], [9.424, 0.965, 15.431], [6.264, 2.277, 9.753], [2.074, -0.613, 18.731], [0.127, 2.815, 17.207], [9.058, 7.602, 18.656], [10.3, 3.71, 11.885], [6.938, 7.69, 12.328], [0.445, 2.033, 15.558], [1.828, 0.808, 15.584]]}, "run_times": ["melt and quench of 2 cells with the learned potential PET-MAD, 64 runs (169 atoms): 2,068 to 5,326 s each on 4 vCPUs (AMD EPYC, Intel Xeon).", "r²SCAN relaxation, 127 runs (169 atoms): 461 to 5,617 s each on 16 vCPUs (AMD EPYC, Intel Xeon).", "HSE06 single point, 4 runs (169 atoms): 771 to 1,297 s each on 16 vCPUs (AMD EPYC, Intel Xeon)."]}